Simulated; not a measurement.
{"subject": "Segregation of C as an interstitial to the metastable form of the coincidence interface of C54 TiSi2(001) with N-terminated TiN(111)", "series": ["Guests as interstitials at the metastable form of the coincidence interface of C54 TiSi2(001) with N-terminated TiN(111), in which the guest changes", "C as an interstitial at the interfaces of TiSi2 (C54), in which the other material or the faces that meet changes"], "method": "Plane-wave PAW r²SCAN, at a cutoff of 510 eV, with no spin–orbit coupling, zero-point energy or entropy. The periodic cell has 253 sites and one guest for every 1.38 nm² of the interface, 12.6 Å from its images. Its size is fixed, and its second interface, whose atoms are held, is 11.9 Å away across the TiSi2. The learned potential PET-MAD proposed forms at the interface from 66 starts. r²SCAN relaxed 6 of those forms, mostly the likeliest to be lowest. The perfect crystal, in a cell of 96 sites, was searched likewise. The potential also started the guest on the host's sites, with that atom pushed into a hole or onto the face, and in further holes. Forms that DFT found lower from those are included. Throughout, the perfect crystal included, the guest is an added atom. It may prefer another sort of site, which isn't compared here. A guest beside a vacancy wasn't tried, and a large one may lie lower there. Nor was it tried on the sites of the TiN or inside that, where it may lie lower. Relaxations ran to 0.015 eV/Å, looser than the program's default, on 4 k-points with a Gaussian smearing of 0.25 eV. Each energy is a single point on 21 k-points, at a smearing of 0.15 eV, with a search for lower electronic states, extrapolated to no smearing. In those the program solves a few k-points and interpolates to the rest, which isn't its default, and the search's trials take a coarser mesh. The other cells' meshes are about as dense. The other methods are such single points on r²SCAN's lowest structures, scaled to their own volume of TiSi2: PBEsol (480 eV, lengths × 0.996) and RPBE (480 eV, lengths × 1.0114). Neighbours are an element's atoms up to 1.25 times as far as its nearest. A segregation energy is a form's energy less that of the guest's lowest form in the perfect crystal, so a negative one means that the interface binds it. Whether the guest would dissolve or precipitate isn't tested.", "known_errors": "In our tests on 6 cases at interfaces, twice the area moved the lowest segregation energy by 0.04 eV on average (8% of the mean size, and at most 0.11 eV), and the change in the work of separation by 0.07 eV on average (8% of the mean size, and at most 0.18 eV). Harder searches on other potentials found a form over 0.05 eV lower, in the bulk or at the interface, in none of 20 random cases, and on the faces in 4 of 20. None of those tests had a compound wire or SiO2. An added guest in a conducting compound has many forms. ", "lab_check": "Too few measurements could be compared to pass or fail our segregation energies at interfaces. Against the only one, a loosely measured enthalpy at Al's interface with Al₂O₃, r²SCAN bound the guest too weakly, by 57% of the measured size.", "clean_interface": {"method": "r²SCAN", "surface_cells_of_wire_and_partner": [7, 19], "angle_between_their_shortest_lattice_vectors_deg": 4.2, "wire_strain_percent": 0, "partner_principal_strains_percent": [-3.1, -3.6], "wire_thickness_A": 11.9, "partner_thickness_A": 9.1, "wire_atoms_in_a_full_layer": 21, "wire_atoms_added_at_the_interface": -6, "wires_outer_layers": [{"atoms": 15, "spacing_from_the_partners_first_layer_A": 1.22}], "pairs_across_the_interface": {"Si-N": {"shortest_A": 1.71, "within_2.18_A": {"pairs_per_nm2": 15.3, "mean_A": 1.82}}, "Si-Ti": {"shortest_A": 2.61, "within_3.25_A": {"pairs_per_nm2": 13.1, "mean_A": 2.88}}, "Ti-N": {"shortest_A": 1.96, "within_2.77_A": {"pairs_per_nm2": 10.9, "mean_A": 2.06}}, "Ti-Ti": {"shortest_A": 2.81, "within_3.84_A": {"pairs_per_nm2": 10.9, "mean_A": 2.97}}}, "work_of_separation_J_m2": 3.77, "parted_face": "The faces keep the interface's own arrangement or number of atoms, so they aren't both perfect.", "work_of_adhesion_against_a_perfect_face_J_m2": 3.34, "work_of_parting_one_layer_within_the_wire_J_m2": 2.65, "found_by": "learned potentials' searches over translations and the number of the wire's formula units, with the lowest forms relaxed in r²SCAN. The orientation and termination were chosen, and the interface was kept sharp.", "antisites": "The clean interface already has Ti near a site of the crystal's Si (0.5 Å from the plane). Sites here are named by their atoms in the clean cell. So a guest or vacancy in such an atom's place is really on the other sublattice, and its binding includes that antisite's removal, while the other element in its place restores the crystal's order."}, "doubts": ["Some of these results are doubtful; see the notes after them."], "in_the_perfect_crystal": [{"form": "interstitial", "r²SCAN": {"nearest_site_of_the_clean_cell_A": 1.63, "guest_to_neighbours_A": {"Si": [1.92, 1.92, 2.01, 2.01], "Ti": [2.51, 2.51, 2.57, 2.58]}, "guest_Voronoi_volume_A3": 8.9, "largest_move_of_the_host_A": 0.31, "guest_Bader_charge_e": -2.71}}, {"form": "interstitial", "r²SCAN": {"nearest_site_of_the_clean_cell_A": 1.44, "guest_to_neighbours_A": {"Si": [1.78, 1.78], "Ti": [1.89, 2.27, 2.27]}, "guest_Voronoi_volume_A3": 9.2, "largest_move_of_the_host_A": 0.36, "guest_Bader_charge_e": -2.47, "above_the_lowest_eV": 0.48}}], "at_the_interface": [{"form": "interstitial, 1.8 Å from the plane", "such_places_per_nm2": 0.73, "r²SCAN": {"nearest_site_of_the_clean_cell_A": 1.6, "guest_to_neighbours_A": {"Si": [1.82, 1.86, 1.9], "Ti": [2.37, 2.66, 2.93]}, "guest_Voronoi_volume_A3": 10.6, "largest_move_of_the_host_A": 0.3, "guest_Bader_charge_e": -2.63, "segregation_energy_eV": -2.23}}, {"form": "interstitial, 1.9 Å from the plane", "such_places_per_nm2": 0.73, "r²SCAN": {"nearest_site_of_the_clean_cell_A": 1.36, "guest_to_neighbours_A": {"Si": [1.85, 1.87, 1.93, 1.99], "Ti": [2.45, 2.65]}, "guest_Voronoi_volume_A3": 9.6, "largest_move_of_the_host_A": 0.96, "guest_Bader_charge_e": -2.82, "segregation_energy_eV": -1.82}}, {"form": "interstitial, 2.3 Å from the plane", "such_places_per_nm2": 0.73, "r²SCAN": {"nearest_site_of_the_clean_cell_A": 1.47, "guest_to_neighbours_A": {"Si": [1.83, 1.85, 1.87], "Ti": [2.34, 2.35, 2.63]}, "guest_Voronoi_volume_A3": 10.4, "largest_move_of_the_host_A": 0.42, "guest_Bader_charge_e": -2.76, "segregation_energy_eV": -1.72}}, {"form": "interstitial, 1.8 Å from the plane", "such_places_per_nm2": 0.73, "r²SCAN": {"nearest_site_of_the_clean_cell_A": 1.56, "guest_to_neighbours_A": {"Si": [1.83, 1.89, 1.94], "Ti": [2.1, 2.22]}, "guest_Voronoi_volume_A3": 10.0, "largest_move_of_the_host_A": 0.29, "guest_Bader_charge_e": -2.71, "segregation_energy_eV": -1.69}}, {"form": "interstitial, 1.8 Å from the plane", "such_places_per_nm2": 0.73, "r²SCAN": {"nearest_site_of_the_clean_cell_A": 1.64, "guest_to_neighbours_A": {"Si": [1.88, 1.94, 2.01], "Ti": [2.08, 2.14]}, "guest_Voronoi_volume_A3": 10.0, "largest_move_of_the_host_A": 0.27, "guest_Bader_charge_e": -2.44, "segregation_energy_eV": -1.63}}, {"form": "interstitial, 1.7 Å from the plane", "such_places_per_nm2": 0.73, "r²SCAN": {"nearest_site_of_the_clean_cell_A": 1.4, "guest_to_neighbours_A": {"Si": [1.84, 1.92, 2.06], "Ti": [2.29, 2.43, 2.8]}, "guest_Voronoi_volume_A3": 11.1, "largest_move_of_the_host_A": 0.48, "guest_Bader_charge_e": -2.48, "segregation_energy_eV": -1.45}}], "lowest_form": {"segregation_energy_eV": {"r²SCAN": -2.23, "PBEsol": -1.9, "RPBE": -2.0}, "agreement": "The methods agree on the sign. In r²SCAN, PBEsol and RPBE the interface binds the guest. They span 0.33 eV, or 15% of the largest."}, "cohesion": {"method": "The cell is parted between its two materials by 13 Å of vacuum, with a dipole correction, and relaxed. The change in the work of separation is the guest's energy on the faces less that in its lowest form at the interface (Rice and Wang's measure), so a positive one strengthens it and a negative one embrittles it. This is ideal brittle parting, with no plasticity, and it matters only as far as the guest gathers there. r²SCAN relaxed 15 of the potential's forms on the faces. The two materials stay joined at the cell's second interface.", "lab_check": "This sort missed its lab check, of the sign of a guest's effect on adhesion. With the guest in the lowest form that counted on either face, r²SCAN (in some cases r²SCAN+rVV10) had the right sign in 12 of 13 cases where it lowers a measured adhesion, and in 6 of 11 where it raises one (3 of 11 before we found values on oxides' faces unsound, and stopped counting them). With the guest kept on the wire's face those were 9 of 13 and 9 of 11. Most of the measurements are loose, and a bare face can be far more reactive than a real one.", "doubts": ["Some of these results are doubtful; see the notes after them."], "with_the_guest_on_the_face_of_the_wire": {"form": "added, 0.6 Å beneath the outermost plane of the face of TiSi2, though open to the vacuum, near a site of Si, whose atom it has pushed out", "r²SCAN": {"site_without_the_guest": {"neighbours": "4 Ti at a mean 2.63 Å and 3 Si at a mean 2.97 Å"}, "guest_to_the_pushed_atom_A": 4.03, "guest_off_that_site_A": 1.19, "guest_to_neighbours_A": {"Ti": [1.96, 1.97, 2.03, 2.22]}, "largest_move_of_the_host_but_for_the_pushed_atom_A": 0.94, "guest_Bader_charge_e": -1.75, "change_in_work_function_eV": -0.08, "segregation_energy_eV": -3.46}, "change_in_work_of_separation_eV_per_guest": {"r²SCAN": -1.23, "PBEsol": -1.31, "RPBE": -1.29}, "at_this_coverage": {"r²SCAN": {"J_m2": -0.14, "percent_of_the_clean_work": -3.8}}, "agreement": "The methods agree on the sign. In r²SCAN, PBEsol and RPBE it lowers the work of separation of the interface. They span 0.08 eV, or 6% of the largest."}, "with_the_guest_on_the_face_of_the_other_material": {"form": "added, 0.3 Å beyond the outermost plane of the face of TiN", "r²SCAN": {"guest_to_neighbours_A": {"N": [1.38, 1.38, 1.38]}, "largest_move_of_the_host_A": 0.34, "guest_Bader_charge_e": 1.31, "change_in_work_function_eV": -0.64, "segregation_energy_eV": -2.2}, "change_in_work_of_separation_eV_per_guest": {"r²SCAN": 0.03, "PBEsol": -1.12, "RPBE": -0.29}, "at_this_coverage": {"r²SCAN": {"J_m2": 0.0, "percent_of_the_clean_work": 0.1}}, "agreement": "In PBEsol and RPBE it lowers the work of this parting, which isn't the easiest. In r²SCAN the value is within 0.05 eV of zero. They span 1.15 eV, or 103% of the largest."}, "notes_on_the_results": {"doubts": ["In a form that counts on the faces, the pushed Si atom lies 4.0 Å from the guest. So they're nearly two separate defects, which may gain more by parting further than was allowed.", "Relaxed again without the guest, the host of the form on the TiSi2 ends in another form, 0.38 eV below the clean parted cell in r²SCAN. The guest's energies there count from that host. If it takes that form only once the guest has gone, they're too high by as much.", "In r²SCAN and RPBE, on the faces, the cell without the guest is magnetic, which may be an artefact.", "The clean TiSi2 parts more easily within itself, so this isn't where the joint would break, and its own atoms may also gain by staying on the other face.", "So its faces are metastable, and the value of a guest that disturbs them is unsure by up to about 1.8 eV."]}}, "structure": {"about": "The lowest form at the interface, relaxed in r²SCAN, in Å, from the guest outwards. The interface is normal to z.", "cell": [[11.873, 4.132, 0.0], [2.315, 12.397, 0.0], [0.235, 0.012, 21.025]], "atoms": "C 0.00 0.00 0.00; Si -0.28 -1.13 1.40; Si -1.30 0.86 -1.01; Si 1.52 -0.58 -0.99; Ti -1.01 -1.90 -0.99; Ti 1.31 2.15 -0.84; N 0.03 1.36 2.59; Ti -1.37 2.18 1.39; N 1.15 -1.29 2.44; Si 1.45 2.06 1.65; Ti 2.74 -0.53 1.39; N -1.57 -1.09 2.55; Si -0.97 -0.48 -3.14; Si 1.33 0.83 -3.04; Si -3.37 -0.53 -0.90; Si -0.10 -3.57 0.80; Si 1.58 -3.30 -0.90; Si 3.63 0.84 -0.81; Si -0.99 3.61 -0.82; Ti 1.36 -1.92 -3.08; N 2.71 1.11 2.56; Ti -1.01 2.24 -3.10; Ti 1.26 0.34 3.83; Ti -1.56 0.57 3.70; N -2.99 1.58 2.48; Ti -3.42 2.26 -0.95; Ti 3.78 -1.94 -0.90; Ti -0.26 -2.08 3.82; N -0.33 -3.73 2.52; Si -3.96 -2.06 1.02; Si -1.03 -3.28 -3.12; Si -3.40 0.85 -3.12; N 1.59 3.60 2.57; N -1.30 3.85 2.51; Si -3.35 -3.28 -1.08; Si -1.21 -4.56 -0.97; Ti 0.06 3.03 3.79; Si 1.41 3.58 -3.02; Si 3.82 -0.50 -3.02; Ti -3.38 -1.87 -3.16; N 4.02 -1.65 2.50; N -0.19 -0.39 5.02; Ti 2.51 -2.29 3.76; Si -4.23 2.45 1.41; Si 1.39 4.83 -0.84; Ti -3.13 -1.82 3.64; N -4.53 -0.97 2.39; Si 3.91 -3.14 1.43; Ti 3.78 2.22 -3.02; N 2.62 -4.03 2.38; Si 3.91 3.60 -0.85; Si 0.17 -1.24 -5.25; N -3.52 -3.52 2.09; Si 0.23 1.54 -5.23; Si 5.33 0.82 0.85; Ti 2.98 4.42 1.37; Ti -2.44 4.79 1.23; Ti 3.03 2.72 3.78; Ti 4.16 0.09 3.72; N 1.47 2.01 5.04; N -1.43 2.23 4.98; Si 1.42 -4.64 -2.99; Ti -2.19 0.15 -5.27; Ti -2.81 3.20 3.81; N 2.68 -0.63 5.00; Ti -4.37 0.72 3.68; Ti 2.57 0.19 -5.17; N -3.04 -0.18 4.94; Si -3.34 3.64 -3.08; Si 3.76 -3.32 -3.01; Si -1.07 4.93 -3.04; N -1.80 -2.79 4.93; N 1.09 -3.02 5.02; Ti -1.86 -4.43 3.65; Ti 0.98 -4.69 3.73; Ti -5.67 -1.92 -1.03; N 4.42 3.49 2.49; N 5.61 0.79 2.56; Si -2.13 -2.56 -5.29; Si 2.65 -2.57 -5.11; N -4.26 4.11 2.24; Si -2.23 2.92 -5.21; Ti -0.05 1.29 6.25; Si -1.73 -6.14 0.87; Si 2.51 2.91 -5.16; Ti -1.68 -1.13 6.17; Si -3.32 -4.63 -3.14; Ti 0.24 -3.97 -5.17; Si -4.10 -4.95 1.15; Ti 1.22 -1.34 6.30; Ti 0.18 4.29 -5.17; Ti 1.74 5.35 3.72; Ti -0.95 -6.05 -3.00; N 0.22 4.64 5.00; N 4.34 1.75 5.00; Si 3.74 4.95 -3.00; N -1.95 -6.11 2.56; Ti 2.85 1.03 6.27; Ti -3.38 -6.02 -0.98; N -4.31 2.42 4.97; Ti -2.94 1.52 6.20; Si -4.56 1.53 -5.23; Si -4.61 -1.20 -5.30; N 3.98 -3.22 4.98; Ti 5.86 3.93 1.19; Ti -0.41 -3.71 6.20; N -4.67 -2.59 4.91; Si 4.92 -1.20 -5.22; Ti 5.79 2.49 3.67; N -0.52 -5.38 4.95; N 3.10 4.40 4.99; Si -5.77 -3.31 -3.12; Si -5.63 -4.67 -0.85; N 3.33 6.09 2.52; Si 4.99 1.56 -5.23; Ti -4.82 -4.24 3.70; Ti 1.60 3.67 6.24; Ti 3.73 6.36 -0.87; Ti 0.19 0.15 -7.43; Ti -1.31 3.90 6.26; N -1.56 0.56 7.44; N 1.32 0.35 7.51; Ti 4.09 -1.60 6.25; Si 2.53 -1.29 -7.16; Ti -4.56 -0.93 6.15; Si -2.16 1.60 -7.30; Si -2.15 -5.37 -5.20; N -0.32 -2.05 7.50; Ti 2.48 -3.94 6.24; Si 0.23 -2.63 -7.34; Si 6.17 3.64 -3.13; Ti -3.28 -3.52 6.19; Ti 4.61 5.09 3.80; Si 0.13 2.90 -7.31; Si -2.19 -1.25 -7.46; N -3.40 -5.17 4.92; Si 2.59 1.62 -7.32; Ti -4.54 -3.94 -5.27; Si 6.19 4.97 -1.05; N -4.84 -5.91 2.44; N 0.09 2.95 7.48; Si 2.59 5.68 -5.16; N -3.17 -1.86 7.40; N 2.59 -2.28 7.53; Ti 4.91 4.28 -5.21; Si 4.67 6.79 1.48; Ti 4.46 3.43 6.25; Ti 5.71 0.82 6.20; N 2.97 2.71 7.50; Ti -3.48 -6.88 3.71; Ti -4.18 4.11 6.24; N 4.21 0.09 7.50; N -2.82 3.17 7.48; Ti 2.65 -3.96 -7.21; N -4.43 0.77 7.43; Ti -2.16 -3.99 -7.42; Ti -4.50 0.20 -7.49; Ti -0.20 -0.36 8.75; N 6.11 5.92 2.26; N 5.98 4.16 4.95; Ti -2.20 4.34 -7.37; Ti -5.72 -6.00 -3.07; N 0.98 -4.65 7.48; N -1.92 -4.45 7.43; Ti 2.55 4.30 -7.37; Ti -2.02 -6.11 6.18; Ti 4.92 0.15 -7.46; Si -4.54 -2.48 -7.40; Si 0.20 -5.40 -7.27; Si -4.54 2.94 -7.27; Ti 1.46 2.02 8.74; Ti -1.45 2.24 8.71; Ti -3.06 -0.19 8.62; Ti 2.68 -0.60 8.79; Ti 3.21 6.07 6.22; Si 0.25 5.71 -7.30; Si 4.89 2.86 -7.38; Ti 1.06 -3.00 8.75; Ti -1.81 -2.79 8.72; N 1.70 5.34 7.46; Ti 6.13 6.39 -3.06; N -6.30 -4.97 4.96; Si -5.83 -7.45 -1.01; Si 1.39 -0.98 -9.41; Si -4.47 -6.67 -5.21; Si -0.97 1.14 -9.46; N 4.71 6.80 4.98; N 5.84 2.47 7.47; N -4.78 -4.26 7.42; Ti 0.19 4.63 8.69; Si 6.07 7.72 -0.76; Ti -4.89 -5.93 6.19; Ti 1.30 2.23 -9.54; Ti -6.42 -6.58 3.69; Ti -0.90 -2.03 -9.69; Ti 4.36 1.76 8.78; Si 3.23 0.58 -9.41; Si 4.88 7.01 -5.14; N -0.03 1.31 9.93; Ti -4.32 2.42 8.74; N 1.09 -1.27 9.92; Si 1.59 -3.37 -9.37; N 4.58 5.11 7.46; Ti 3.92 -3.22 8.79; Ti -4.63 -2.61 8.65; N -1.79 -1.05 9.94; Si -4.55 -5.34 -7.36; Si -1.03 3.65 -9.44; Ti 3.73 -1.89 -9.33; Ti -0.53 -5.38 8.69; Ti 3.11 4.39 8.74; N -2.94 1.45 9.76; Ti -2.69 4.83 8.72; Ti -3.35 2.26 -9.50; N -5.02 -7.54 4.96; Si -3.36 -0.68 -9.80; Ti 6.08 5.85 6.22; Ti 6.21 7.53 3.84; N 2.86 1.15 10.04; Si 4.99 5.75 -7.25; Si -3.44 -3.21 -9.46; Si -0.84 -4.69 -9.47; Ti -3.39 -5.18 8.68; N -0.48 -3.72 9.99; N -1.31 3.89 9.88; N -3.53 -6.85 7.46; N 4.12 -1.57 9.80; N 1.58 3.76 10.00; Si 1.31 4.87 -9.55; N -4.45 -0.92 9.87; Si 3.98 3.91 -9.40; N -3.29 -3.56 9.84; N 2.35 -4.00 10.03; Ti 5.96 4.14 8.69; N 4.52 3.38 9.98; Ti -5.82 -1.83 -9.72; N -2.02 -6.10 9.77; Ti -3.23 -6.03 -9.53; Ti -6.90 -8.08 -5.17; Ti -6.31 -4.96 8.68; N -6.40 -6.64 7.50; N -4.21 4.08 10.39; N 3.18 6.04 9.79; Ti 4.67 6.77 8.72; Si -6.83 -6.71 -7.30; Ti 3.77 6.47 -9.48; N -6.04 -3.38 9.95; Si -5.85 -4.51 -9.71; N 6.18 7.52 7.49; Si 6.05 5.34 -9.48; N 6.06 5.76 9.82; N -4.93 -5.94 10.36; Si -5.72 -7.30 -9.50; Si 6.21 7.72 -9.27"}, "notes_on_the_results": {"doubts": ["The clean interface is only metastable. "]}, "run_times": ["relaxations with the learned potential PET-MAD, which propose the guest's sites, 4 runs (96 to 253 atoms): 152 to 1,153 s each on 16 vCPUs (AMD EPYC).", "r²SCAN relaxation, 6 runs (96 to 97 atoms): 71 to 194 s each on 8 vCPUs (AMD EPYC, Intel Xeon).", "r²SCAN single point, with a search for lower electronic states, in the DFT code, 3 runs (96 to 97 atoms): 318 to 721 s each on 8 vCPUs (AMD EPYC).", "PBEsol stresses of the perfect crystal, for its lattice, in the DFT code (6 atoms): 76 s on 16 vCPUs (AMD EPYC).", "PBEsol single point, with a search for lower electronic states, in the DFT code, 2 runs (96 to 97 atoms): 182 to 259 s each on 8 vCPUs (AMD EPYC).", "RPBE stresses of the perfect crystal, for its lattice, in the DFT code (6 atoms): 59 s on 16 vCPUs (AMD EPYC).", "RPBE single point, with a search for lower electronic states, in the DFT code, 2 runs (96 to 97 atoms): 148 to 255 s each on 8 vCPUs (AMD EPYC).", "r²SCAN relaxation, 22 runs (253 to 254 atoms): 16 to 316 s each on one H200.", "r²SCAN relaxation, 9 runs (253 to 254 atoms): 306 to 862 s each on 16 vCPUs (AMD EPYC, Intel Xeon).", "r²SCAN single point, with a search for lower electronic states, in the DFT code (253 atoms): 701 s on 32 vCPUs (AMD EPYC).", "r²SCAN single point, with a search for lower electronic states, in the DFT code, 10 runs (253 to 254 atoms): 52 to 101 s each on one H200.", "PBEsol single point, with a search for lower electronic states, in the DFT code, 6 runs (253 to 254 atoms): 32 to 55 s each on one H200.", "RPBE single point, with a search for lower electronic states, in the DFT code, 6 runs (253 to 254 atoms): 31 to 63 s each on one H200.", "r²SCAN relaxation, 13 runs (253 to 254 atoms): 55 to 261 s each on one H100.", "r²SCAN single point, with a search for lower electronic states, in the DFT code, 2 runs (253 to 254 atoms): 89 to 127 s each on one H100.", "PBEsol single point, with a search for lower electronic states, in the DFT code, 2 runs (253 to 254 atoms): 57 to 60 s each on one H100.", "RPBE single point, with a search for lower electronic states, in the DFT code, 2 runs (253 to 254 atoms): 64 to 80 s each on one H100."]}